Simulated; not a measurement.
{"formula": "Rb2Hg3Sn2S8", "space_group": "P2_1/c", "property": "spin–orbit splittings at the band edges", "method": {"name": "r²SCAN with spin–orbit coupling", "program": "dft", "known_error": "In our tests on 11 semiconductors with no atom heavier than tellurium, r²SCAN's split-off energies were typically 5% under the measured ones (in Carrier and Wei, arXiv:cond-mat/0403409), while its gaps are usually too narrow, and its spin splittings have had only one test against measurement (Sakano et al., arXiv:1205.3005)."}, "notes": ["The bands, and so the gap, were made self-consistent with spin–orbit coupling, with no atom moved.", "The crystal has an inversion, which with time reversal keeps every level twofold, so no band's spins are split.", "Coordinates of k are in the reciprocal axes of the conventional cell.", "The remaining notes are on the crystal's structure and ground state.", "The gap in r²SCAN+rVV10 is typically 20 to 30% too narrow, by our tests."], "structure": {"cell": {"a": 10.151, "b": 6.551, "c": 13.314, "beta": 96.74}, "sites": [["Rb", "4e", 0.2296, 0.154, 0.3109], ["Hg", "2a", 0, 0, 0], ["Hg", "4e", 0.5008, 0.7111, 0.3897], ["Sn", "4e", 0.2791, 0.6883, 0.081], ["S", "4e", 0.0729, 0.7024, 0.6415], ["S", "4e", 0.2664, 0.6818, 0.4105], ["S", "4e", 0.27, 0.1787, 0.5743], ["S", "4e", 0.4645, 0.6747, 0.6812]], "relaxed_in": "r²SCAN+rVV10", "starting_structure": "a calculated one from the Materials Project"}, "values": {"r²SCAN_gap_without_the_coupling_eV": 2.13, "r²SCAN_gap_with_the_coupling_eV": 2.12, "valence_top_at": "near k = (0, 0.4, 0)", "conduction_bottom_at": "Γ", "valence_spin_splitting_meV": 0, "valence_spin_splitting_coefficient_α_eV_Å": 0, "conduction_spin_splitting_meV": 0, "conduction_spin_splitting_coefficient_α_eV_Å": 0}, "measured": ["Measured on Rb2Hg3Sn2S8 (monoclinic): band gap 2.4 eV."], "ground_state": {"method": "r²SCAN+rVV10", "program": "dft", "energy_above_hull_meV_per_atom": 8, "magnetic_order": "none"}, "notes_on_the_results": {"notes": ["Without the coupling, neither edge is a threefold level that lies clear of the other bands, so no split-off energy is given."]}, "run_times": {"this_property": ["r²SCAN single point (30 atoms, 12 k-points): 25 s on 4 vCPUs (AMD EPYC).", "r²SCAN single point (30 atoms, 48 k-points): 22 s on 16 vCPUs (AMD EPYC).", "r²SCAN single point with band energies, 3 runs (30 atoms, 12 k-points): from 14 s (bands at 17 k-points) to 35 s (bands at 48 k-points) on 16 vCPUs (AMD EPYC), summing to 71 s.", "r²SCAN+SOC single point with band energies (30 atoms, 12 k-points, with a search for the band edges over many further k-points): 35 s on 16 vCPUs (AMD EPYC).", "Together these used 36 vCPU-minutes."]}}